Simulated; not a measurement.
{"formula": "MgZnSnO4", "space_group": "Imma", "property": "lattice thermal conductivity", "of": {"temperature_K": 300}, "method": {"name": "the phonons' Boltzmann equation with three-phonon, four-phonon and isotope scattering, and wave-like tunnelling between branches, on forces from r²SCAN", "program": "The DFT code, phono3py 4.13 and FourPhonon 1.3, with our own scripts for the force constants", "known_error": "In our test of r²SCAN near 300 K on 44 crystals that are bonded in three dimensions, it lay typically 13% above single crystals' measured values and 50% above polycrystals', and one in ten was off by a factor of 2."}, "notes": ["The conductivity is a mean over directions, for the perfect lattice as it is at 0 K, whether or not that survives to this temperature.", "The force constants were fitted to the forces in 100 randomly displaced supercells, with Born charges found by perturbation theory with r²SCAN.", "The strongest bonds set the cubic forces' share, which says little of a loosely held atom.", "The carriers' medians are weighted by the heat that each mode carries, and that of the free path needn't be the product of the other two. These medians follow whichever modes still carry the heat, so more scattering can raise them.", "Branches are counted from the lowest at each wavevector.", "The phonons' mesh has 630 wavevectors, and a listed mode's share of the heat is that of all its equivalent wavevectors together. The modes nearest Γ also stand for the longer waves that the mesh misses, so their shares, and those of the lowest frequencies, depend on the mesh.", "Tunnelling between branches is in the conductivity, and is left out of the shares of the heat and of the medians.", "The crystal is taken as perfectly ordered, and any mixing of its elements on one kind of site, as in a solid solution, would usually lower the conductivity, and greatly if their masses differ widely.", "Wavevectors q are in the reciprocal axes of the conventional cell.", "The values leave out spin–orbit coupling.", "The remaining notes are on the crystal's structure and ground state.", "The gap in r²SCAN is typically 20 to 30% too narrow, by our tests."], "values": {"conductivity_W_per_m_K": 20, "conductivity_by_axis_W_per_m_K": {"a": 19, "b": 24, "c": 17}, "isotopically_pure_conductivity_W_per_m_K": 21, "conductivity_in_100_nm_grains_W_per_m_K": 9.0, "conductivity_by_axis_within_one_100_nm_grain_W_per_m_K": {"a": 8.8, "b": 11, "c": 7.3}, "frequency_below_which_heat_is_carried_in_100_nm_grains_cm-1": {"50%": 94, "90%": 248}, "percent_of_heat_by_the_lowest_three_branches_in_100_nm_grains": 69, "lattice_thermal_diffusivity_mm2_per_s": 7.3, "isochoric_heat_capacity_MJ_per_m3_K": 2.74, "heat_carriers": {"median_free_path_nm": 140, "median_speed_km_per_s": 3.5, "median_lifetime_ps": 37, "percent_of_heat_capacity_that_carries_half_the_heat": 0.59}, "frequency_below_which_heat_is_carried_cm-1": {"50%": 66, "90%": 172}, "percent_of_heat_by_frequency_cm-1": {"0 to 50": 28, "50 to 75": 27, "75 to 100": 20, "100 to 125": 11, "125 to 150": 2, "150 to 175": 1, "175 to 200": 2, "200 to 225": 2, "225 to 250": 2, "over 250": 4}, "percent_of_heat_by_branch": {"1": 25, "2": 35, "3": 25, "4": 3, "5": 1, "6": 0, "7 to 42": 11}, "modes_that_carry_the_most_heat": [{"branch": 3, "at": "q = (0, 1/7, 0)", "equivalent_wavevectors": 2, "frequency_cm-1": 57, "speed_km_per_s": 7.3, "lifetime_ps": 88, "percent_of_heat": 3.9}, {"branch": 2, "at": "q = (0, 1/7, 0)", "equivalent_wavevectors": 2, "frequency_cm-1": 32, "speed_km_per_s": 4.2, "lifetime_ps": 180, "percent_of_heat": 2.7}, {"branch": 2, "at": "q = (1/9, 1/7, 1/5)", "equivalent_wavevectors": 8, "frequency_cm-1": 50, "speed_km_per_s": 3.9, "lifetime_ps": 73, "percent_of_heat": 2.6}, {"branch": 3, "at": "q = (1/9, 0, 1/5)", "equivalent_wavevectors": 4, "frequency_cm-1": 65, "speed_km_per_s": 6.3, "lifetime_ps": 50, "percent_of_heat": 2.6}, {"branch": 3, "at": "q = (1/9, 1/7, 1/5)", "equivalent_wavevectors": 8, "frequency_cm-1": 84, "speed_km_per_s": 6.2, "lifetime_ps": 29, "percent_of_heat": 2.6}, {"branch": 3, "at": "q = (0, 1/7, 1/5)", "equivalent_wavevectors": 4, "frequency_cm-1": 78, "speed_km_per_s": 6.8, "lifetime_ps": 40, "percent_of_heat": 2.5}, {"branch": 3, "at": "q = (1/9, 0, 0)", "equivalent_wavevectors": 2, "frequency_cm-1": 39, "speed_km_per_s": 6.2, "lifetime_ps": 110, "percent_of_heat": 2.5}, {"branch": 2, "at": "q = (0, 0, 1/5)", "equivalent_wavevectors": 2, "frequency_cm-1": 33, "speed_km_per_s": 4.1, "lifetime_ps": 180, "percent_of_heat": 2.5}], "heat_capacity_weighted_anharmonic_linewidth_percent_of_frequency": 1.2, "cubic_forces_at_classical_thermal_displacements_percent_of_harmonic": 16, "four_phonon_percent_of_heat_carrying_phonons_scattering": 4, "tunnelling_percent_of_conductivity": 2}, "structure": {"cell": {"a": 6.007, "b": 6.22, "c": 8.587}, "sites": [["Mg", "4c", 0.25, 0.25, 0.25], ["Zn", "4e", 0, 0.25, 0.6409], ["Sn", "4a", 0, 0, 0], ["O", "8h", 0, 0.0193, 0.2363], ["O", "8i", 0.2337, 0.25, 0.0043]], "relaxed_in": "r²SCAN", "starting_structure": "a calculated one from the Alexandria database"}, "ground_state": {"method": "r²SCAN", "program": "dft", "energy_above_hull_meV_per_atom": 0, "magnetic_order": "none"}, "notes_on_the_results": {"notes": ["The conductivity would be 4% higher without four-phonon scattering, and unchanged in the relaxation-time approximation.", "Our own correction for the longest sound waves, which phono3py's mesh samples poorly, gives 16% of the conductivity.", "The grains' walls are taken to scatter every phonon. The conductivity in grains includes 0.33 W/(m K) of tunnelling, which was calculated again with the walls' scattering added to the modes' widths. The values by axis within one grain include tunnelling.", "By the fitted force constants, the lowest optical mode at Γ is 117 cm⁻¹, moving the atoms mostly along a, with 84% of its kinetic energy on Sn; and the lowest mode of the waves that double the cell, at q = (1/2, 0, 1/2), is 78 cm⁻¹, with 56% of its kinetic energy on Sn, 22% on Zn and 18% on O. A mode can be low because its atoms are heavy, so these shares needn't show which atom is held most loosely.", "A separate calculation of its harmonic spectrum, by frozen waves, found no imaginary mode at its own wavevectors."]}, "run_times": {"this_property": ["Drawing of randomly displaced supercells: 1 s on 4 vCPUs (AMD EPYC).", "r²SCAN single point, 78 runs: from 10 s (42 atoms, 4 k-points) to 25 s (70 atoms, 4 k-points) on 4 vCPUs (AMD EPYC), summing to 24 min.", "r²SCAN single point, 26 runs: from 7 s (56 atoms, 2×2×2 k-mesh) to 15 s (70 atoms, 2×2×2 k-mesh) on 16 vCPUs (AMD EPYC), summing to 4.5 min.", "r²SCAN DFPT permittivity and Born charges with their ground state (14 atoms, 5×5×5 k-mesh, further k-points of its own for the field's response): 26 s on 4 vCPUs (AMD EPYC 9R45).", "phono3py and FourPhonon, phonon Boltzmann transport with three-phonon scattering and randomly sampled four-phonon processes, after a fit of force constants to given forces (14 atoms, 630 three-phonon q-points): 4.5 min on 16 vCPUs (Intel Xeon).", "Together these used 4.0 vCPU-hours."]}}